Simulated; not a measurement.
{"formula": "SrAl3Ge3", "space_group": "R-3", "property": "Bader charges", "method": {"name": "r²SCAN, with Bader's analysis of the density", "program": "our DFT code", "known_error": "In our tests on over 100 crystals, our DFT code's and VASP's mean charges of an element differed by 0.01 e in the median, and by about 0.3 e at most, in perchlorates, where our DFT code's match a calculation with all the electrons."}, "notes": ["A Bader charge is not an oxidation state: in a salt it's usually smaller, and in an alloy it also counts how the atoms share the space.", "Our own script averages the atoms' charges, and gives any maximum of the density on a bond between two like atoms of a non-metal or metalloid to those atoms.", "Electrons between the atoms, as in an electride, count as an atom's unless the density has a maximum there."], "structure": {"cell": {"a": 7.154, "c": 23.106}, "sites": [["Sr", "6c", 0, 0, 0.1661], ["Al", "18f", 0.0007, 0.3358, 0.6294], ["Ge", "18f", 0.0014, 0.3286, 0.4094]], "relaxed_in": "r²SCAN", "starting_structure": "a calculated one from the Alexandria database"}, "values": {"mean_charges_e": {"Sr": 1.41, "Al": 1.69, "Ge": -2.16}, "mean_basin_volumes_Å3": {"Sr": 20.5, "Al": 9.8, "Ge": 40.0}}, "ground_state": {"method": "r²SCAN", "program": "our DFT code", "energy_above_hull_meV_per_atom": 81, "magnetic_order": "none"}, "run_times": {"this_property": ["Our DFT code, r²SCAN single point with Bader charges (14 atoms, 320 k-points): 7 s on 16 vCPUs (AMD EPYC)."]}}